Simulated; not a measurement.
{"formula": "BN", "crystal": "cubic BN", "space_group": "F-43m", "property": "how much a point defect lowers the lattice thermal conductivity", "of": {"defect": "P on B's site", "site": "4a (0, 0, 0)", "charge": 0, "unpaired_electrons": 0, "guest's_distance_from_that_site_in_r²SCAN_Å": 0.31, "masses_amu": {"P": 31.0, "B": 10.8}, "1e20_per_cm3_as_percent_of_the_atoms": 0.059}, "series": ["Defects on B's site in cubic BN, at a charge of 0, as scatterers of heat", "P on B's site in cubic BN, at each charge, as a scatterer of heat", "P on B's site in different crystals, at a charge of 0, as a scatterer of heat"], "method": {"programs": "VASP 6.6.1 for the forces, phono3py 4.13 for three-phonon scattering and the Boltzmann equation, FourPhonon 1.3 for four-phonon scattering, and our own scripts for the sum over the three lowest branches, isotope scattering (by Tamura's formula), relaxations, force constants and T-matrix", "steps": ["The defect's spin and starting structure were taken from a separate search of ours in VASP, among several structures. By that search's energies in r²SCAN, set against HSE06's band edges, this is its stable charge for Fermi levels from 4.59 to 5.79 eV above the valence-band top, in a gap of 5.79 eV.", "It was relaxed in r²SCAN in supercells of 64 and 216 sites, and from r²SCAN's structure in HSE06 and in PBEsol in 64, each at that method's own lattice constants. Since one k-point can distort a defect in the small supercell, r²SCAN relaxed it there with 4 symmetric ones, and the force that one alone then leaves was taken out of the other two methods' relaxations. Its distances and stretching constants are given for the large supercell in r²SCAN, and for the small one in the other two.", "In each of those, force constants were calculated for the guest and its first neighbours, and for any far-moved or spin-bearing atoms and their neighbours, by moves of ±0.02 Å, with symmetry used for equivalent atoms. In r²SCAN's small supercell that was done for the nearest 20 atoms, out to about the second neighbours, and every method takes the outer ones' part from there. HSE06 and PBEsol take the change from the small supercell to the large one from r²SCAN. Further out, to about 7 Å, the change in the force constants comes from the defect's strain and the pure crystal's third-order constants.", "Each phonon's rate of scattering is the T-matrix's, which holds to all orders for one defect in an endless crystal (after Mingo and others, 2010). It's averaged over the defect's orientations, multiplied by the concentration, and added to the phonon's other rates. A rate that is given for a frequency is a weighted mean over the phonons within about 12% of it, each scaled to it as the fourth power (or within about 20% and as the square, for the pure crystal's). So near a sharp resonance it can be far from the rate at that very frequency. Mass and bonds interfere, so their separate parts don't add up to the whole. A resonance here is a frequency at which one scattering channel's phase shift rises through an odd multiple of π/2, where that channel scatters as strongly as it can. It may be sharp or very broad, and is counted only if the shift goes on by at least 0.1π before it falls back. The shifts are found with the crystal's spectrum smoothed over about 0.2% of its highest frequency, so a resonance that needs a sharper feature of that spectrum, such as a flat band's edge, isn't counted. In 200 tests on coarser grids of frequencies and wavevectors, 96% gave the same result within 3%. In the others the lowest resonance moved by up to 60%, or was found on only one grid.", "The pure crystal was relaxed in each method, at 0 K and with no thermal expansion. HSE06's was relaxed in r²SCAN with the hybrid's change in the forces and stress added, as found in a supercell of 64 atoms.", "Its harmonic force constants come from moving each atom by ±0.02 Å, in r²SCAN in a supercell of 216 atoms. HSE06's and PBEsol's are those, plus the method's own difference from r²SCAN in 64 atoms. Each supercell has one k-point, away from Γ, and a cutoff of 420 eV. The dipoles' long-range part has VASP's Born charges in PBEsol, and the electronic permittivity in r²SCAN from our DFT code. It's multiplied by 0.97 in HSE06 and 0.83 in PBEsol, as fitted to their distant force constants.", "Its third- and fourth-order constants were fitted to the forces in small, randomly shaken supercells, in r²SCAN and in PBEsol. HSE06 has no fit of its own. It takes r²SCAN's, with the third order multiplied by 1.06, the ratio of the two methods' cubic forces in one shaken supercell.", "The conductivity is the lattice's alone, with three-phonon, four-phonon and natural isotope scattering, and is a mean over directions unless one is named. Relaxation times were summed over a mesh of 29,791 wavevectors, except in the three lowest branches, which our own script summed over 6,000 distinct ones that crowd towards Γ. There the three- and four-phonon rates are interpolated, with the three-phonon ones near Γ calculated on meshes two and four times as fine. For longer waves than were calculated, both are taken to fall as the square of the frequency. What the full solution of the Boltzmann equation adds to the relaxation times' result was taken from a mesh of 9,261 wavevectors, and the tunnelling between branches was added."], "known_error": "This method missed our pass mark against measurements at 300 K. For 11 impurities that give few free carriers, r²SCAN's added thermal resistivity is typically off by a factor of 1.6, either way, where the mark was 1.5. The worst three are off by 2.5 to 3, and the conductivity itself typically by 22%. Of 21 pairs of their samples that differ clearly, 15 are in the right order. A twelfth impurity gave no result. The change in the force constants is cut off beyond the nearest atoms, in every method alike. Against r²SCAN's own forces for a frozen sound wave, on ten dopants, that put the bonds' part of the scattering off by about 10% in the middle of the acoustic band, and by a typical factor of 1.5 (2.7 at worst) at the lowest frequencies tested, either way. Against published calculations of 12 defects, r²SCAN's added resistivity is within 40% for nine. For three shallow dopants it's about two to four times smaller than theirs, which we haven't explained."}, "results": {"r²SCAN": {"mean_conductivity_at_300_K_W_per_m_K": {"pure": 788, "1e17 per cm³": 786, "1e18 per cm³": 770, "1e19 per cm³": 650, "1e20 per cm³": 343, "1e21 per cm³": 132}, "defects_per_cm3_that_lower_it_by": {"a tenth": 4.9e+18, "half": 6.8e+19}, "with_1e20_defects_per_cm3": {"fall_at_300_K_percent": 57, "added_thermal_resistivity_at_300_K_m_K_per_kW": 1.6, "conductivity_at_300_K_with_part_of_the_scattering_W_per_m_K": {"the change of mass alone": 462, "the change of the bonds alone": 407}, "other_conductivities_W_per_m_K": {"at 200 K": {"pure": 1530, "with_defects": 627}, "at 400 K": {"pure": 588, "with_defects": 280}, "at 600 K": {"pure": 414, "with_defects": 232}, "with boundaries that limit free paths to 20 nm, at 300 K": {"pure": 67.5, "with_defects": 53.2}, "with boundaries that limit free paths to 100 nm, at 300 K": {"pure": 216, "with_defects": 120}, "with boundaries that limit free paths to 1000 nm, at 300 K": {"pure": 535, "with_defects": 214}}, "below_which_half_of_the_heat_is_carried_by_relaxation_times_at_300_K": {"frequency_THz": {"pure": 11}, "free_path_nm": {"pure": 270}}, "mean_scattering_rates_of_phonons_at_300_K_per_ns": {"3 THz": {"by_the_defects": 0.27, "by_their_mass_alone": 0.062, "by_their_bonds_alone": 0.2, "in_the_pure_crystal": 5.4}, "4 THz": {"by_the_defects": 0.97, "by_their_mass_alone": 0.21, "by_their_bonds_alone": 0.68, "in_the_pure_crystal": 9.0}, "6 THz": {"by_the_defects": 7.5, "by_their_mass_alone": 1.4, "by_their_bonds_alone": 4.3, "in_the_pure_crystal": 19}, "8 THz": {"by_the_defects": 60, "by_their_mass_alone": 6.9, "by_their_bonds_alone": 21, "in_the_pure_crystal": 27}, "12 THz": {"by_the_defects": 160, "by_their_mass_alone": 110, "by_their_bonds_alone": 110, "in_the_pure_crystal": 39}, "16 THz": {"by_the_defects": 150, "by_their_mass_alone": 84, "by_their_bonds_alone": 120, "in_the_pure_crystal": 69}}}, "lowest_resonance": {"frequency_THz": 9.7}, "the_guest's_neighbours": [{"to": "1 N", "distance_Å": 1.65, "stretching_constant_eV_per_Å2": 23.1}, {"to": "2 N", "distance_Å": 1.67, "stretching_constant_eV_per_Å2": 20.6}, {"to": "1 N", "distance_Å": 1.85, "stretching_constant_eV_per_Å2": 2.2}, {"to": "1 B", "distance_Å": 1.88, "stretching_constant_eV_per_Å2": 15.7}], "B's_neighbours_in_the_pure_crystal": [{"to": "4 N", "distance_Å": 1.56, "stretching_constant_eV_per_Å2": 9.3}], "principal_stiffnesses_against_moving_that_atom_alone_eV_per_Å2": {"P": [35.7, 53.7, 57.3], "B in the pure crystal": [33.1, 33.1, 33.1]}}, "HSE06": {"mean_conductivity_at_300_K_W_per_m_K": {"pure": 879, "1e17 per cm³": 877, "1e18 per cm³": 857, "1e19 per cm³": 720, "1e20 per cm³": 380, "1e21 per cm³": 148}, "defects_per_cm3_that_lower_it_by": {"a tenth": 4.7e+18, "half": 6.7e+19}, "with_1e20_defects_per_cm3": {"fall_at_300_K_percent": 57, "added_thermal_resistivity_at_300_K_m_K_per_kW": 1.5, "conductivity_at_300_K_with_part_of_the_scattering_W_per_m_K": {"the change of mass alone": 513, "the change of the bonds alone": 454}, "other_conductivities_W_per_m_K": {"at 200 K": {"pure": 1720, "with_defects": 702}, "at 400 K": {"pure": 651, "with_defects": 308}, "at 600 K": {"pure": 460, "with_defects": 256}, "with boundaries that limit free paths to 20 nm, at 300 K": {"pure": 69.4, "with_defects": 55.1}, "with boundaries that limit free paths to 100 nm, at 300 K": {"pure": 226, "with_defects": 127}, "with boundaries that limit free paths to 1000 nm, at 300 K": {"pure": 579, "with_defects": 230}}, "below_which_half_of_the_heat_is_carried_by_relaxation_times_at_300_K": {"frequency_THz": {"pure": 11}, "free_path_nm": {"pure": 310}}, "mean_scattering_rates_of_phonons_at_300_K_per_ns": {"3 THz": {"by_the_defects": 0.25, "by_their_mass_alone": 0.059, "by_their_bonds_alone": 0.18, "in_the_pure_crystal": 4.7}, "4 THz": {"by_the_defects": 0.87, "by_their_mass_alone": 0.2, "by_their_bonds_alone": 0.6, "in_the_pure_crystal": 8.4}, "6 THz": {"by_the_defects": 6.6, "by_their_mass_alone": 1.3, "by_their_bonds_alone": 3.8, "in_the_pure_crystal": 16}, "8 THz": {"by_the_defects": 50, "by_their_mass_alone": 6.3, "by_their_bonds_alone": 18, "in_the_pure_crystal": 23}, "12 THz": {"by_the_defects": 160, "by_their_mass_alone": 100, "by_their_bonds_alone": 110, "in_the_pure_crystal": 35}, "16 THz": {"by_the_defects": 150, "by_their_mass_alone": 85, "by_their_bonds_alone": 110, "in_the_pure_crystal": 65}}}, "lowest_resonance": {"frequency_THz": 9.9}, "the_guest's_neighbours": [{"to": "1 N", "distance_Å": 1.65, "stretching_constant_eV_per_Å2": 24.8}, {"to": "2 N", "distance_Å": 1.66, "stretching_constant_eV_per_Å2": 22.5}, {"to": "1 N"}, {"to": "1 B", "distance_Å": 1.87, "stretching_constant_eV_per_Å2": 16.7}], "B's_neighbours_in_the_pure_crystal": [{"to": "4 N", "distance_Å": 1.56, "stretching_constant_eV_per_Å2": 10.5}], "principal_stiffnesses_against_moving_that_atom_alone_eV_per_Å2": {"P": [37.1, 55.7, 59.6], "B in the pure crystal": [34.8, 34.8, 34.8]}}, "PBEsol": {"mean_conductivity_at_300_K_W_per_m_K": {"pure": 844, "1e17 per cm³": 842, "1e18 per cm³": 821, "1e19 per cm³": 680, "1e20 per cm³": 342, "1e21 per cm³": 125}, "defects_per_cm3_that_lower_it_by": {"a tenth": 4.3e+18, "half": 5.8e+19}, "with_1e20_defects_per_cm3": {"fall_at_300_K_percent": 60, "added_thermal_resistivity_at_300_K_m_K_per_kW": 1.7, "conductivity_at_300_K_with_part_of_the_scattering_W_per_m_K": {"the change of mass alone": 493, "the change of the bonds alone": 400}, "other_conductivities_W_per_m_K": {"at 200 K": {"pure": 1640, "with_defects": 590}, "at 400 K": {"pure": 626, "with_defects": 288}, "at 600 K": {"pure": 436, "with_defects": 242}, "with boundaries that limit free paths to 20 nm, at 300 K": {"pure": 69.5, "with_defects": 55.0}, "with boundaries that limit free paths to 100 nm, at 300 K": {"pure": 225, "with_defects": 125}, "with boundaries that limit free paths to 1000 nm, at 300 K": {"pure": 566, "with_defects": 214}}, "below_which_half_of_the_heat_is_carried_by_relaxation_times_at_300_K": {"frequency_THz": {"pure": 11}, "free_path_nm": {"pure": 290}}, "mean_scattering_rates_of_phonons_at_300_K_per_ns": {"3 THz": {"by_the_defects": 0.41, "by_their_mass_alone": 0.065, "by_their_bonds_alone": 0.32, "in_the_pure_crystal": 5.2}, "4 THz": {"by_the_defects": 1.6, "by_their_mass_alone": 0.23, "by_their_bonds_alone": 1.1, "in_the_pure_crystal": 9.2}, "6 THz": {"by_the_defects": 19, "by_their_mass_alone": 1.5, "by_their_bonds_alone": 9.6, "in_the_pure_crystal": 17}, "8 THz": {"by_the_defects": 190, "by_their_mass_alone": 7.4, "by_their_bonds_alone": 97, "in_the_pure_crystal": 23}, "12 THz": {"by_the_defects": 170, "by_their_mass_alone": 120, "by_their_bonds_alone": 75, "in_the_pure_crystal": 37}, "16 THz": {"by_the_defects": 140, "by_their_mass_alone": 79, "by_their_bonds_alone": 110, "in_the_pure_crystal": 69}}}, "lowest_resonance": {"frequency_THz": 8.0}, "the_guest's_neighbours": [{"to": "1 N", "distance_Å": 1.66, "stretching_constant_eV_per_Å2": 23.4}, {"to": "2 N", "distance_Å": 1.67, "stretching_constant_eV_per_Å2": 20.9}, {"to": "1 N"}, {"to": "1 B", "distance_Å": 1.91, "stretching_constant_eV_per_Å2": 13.1}], "B's_neighbours_in_the_pure_crystal": [{"to": "4 N", "distance_Å": 1.56, "stretching_constant_eV_per_Å2": 10.0}], "principal_stiffnesses_against_moving_that_atom_alone_eV_per_Å2": {"P": [31.9, 51.3, 54.4], "B in the pure crystal": [33.0, 33.0, 33.0]}}}, "structure": {"host": {"cell_in_Å": {"r²SCAN": {"a": 3.613}, "HSE06": {"a": 3.597}, "PBEsol": {"a": 3.607}}, "sites_in_r²SCAN": [["B", "4a", 0.0, 0.0, 0.0], ["N", "4c", 0.25, 0.25, 0.25]], "starting_structure": "a measured one from the Crystallography Open Database"}, "the_guest's_place_in_r²SCAN_as_fractions_of_the_cell": [0.962, 0.055, 0.055], "nearby_atoms_in_r²SCAN_in_Å_from_the_guest_with_x_along_a_and_y_in_the_plane_of_a_and_b": [["P", 0.0, 0.0, 0.0], ["N", 1.29, 0.73, 0.73], ["N", -0.84, -1.22, 0.76], ["N", -0.84, 0.76, -1.22], ["N", 1.02, -1.09, -1.09], ["B", -0.12, 1.32, 1.32], ["B", -1.73, 1.65, -0.22], ["B", -1.73, -0.22, 1.65], ["B", 2.04, 1.64, -0.2], ["B", 2.04, -0.21, 1.65], ["B", 0.15, 1.64, -2.06], ["B", 0.15, -2.06, 1.64], ["B", -1.7, -2.07, -0.21], ["B", -1.71, -0.21, -2.07], ["N", -0.81, 2.53, 0.66], ["N", -0.81, 0.66, 2.53], ["N", -2.6, 0.7, 0.7]]}, "notes": {"on all the methods": ["These values are for this defect alone, spread at random, with no clusters or precipitates. The higher concentrations may be far more than the crystal can dissolve.", "Spin–orbit coupling is left out.", "In r²SCAN, the added resistivity at 1e20 per cm³ changes by 1.6% without the finest mesh of wavevectors, by relaxation times, and by 1.8% if the second neighbours' own force constants come from the strain alone.", "In the small supercell, one k-point leaves a force of up to 0.15 eV/Å in r²SCAN on the structure that was relaxed with several. So the defect feels its periodic images strongly there, and the other methods' differences from r²SCAN are less sure.", "The pure crystal's own force constants and scattering rates were calculated once beforehand, in 86 core-hours, which the runs below leave out."]}, "run_times": ["r²SCAN relaxation in VASP (64 atoms): 180 s on 32 vCPUs (AMD EPYC).", "r²SCAN relaxation in VASP, 2 runs (64 to 216 atoms): 31 to 889 s each on 16 vCPUs (AMD EPYC).", "r²SCAN force constants in VASP, 5 runs (64 to 216 atoms): 987 to 3,190 s each on 16 vCPUs (AMD EPYC, Intel Xeon).", "the change in the force constants, and the supercell's stability, 4 runs: 1 to 3 s each on 4 vCPUs (AMD EPYC, Intel Xeon).", "the T-matrix, and the Boltzmann equation in phono3py, 3 runs: 267 to 465 s each on 16 vCPUs (AMD EPYC).", "the scattering's phase shifts, for any resonances, 3 runs: 96 to 109 s each on 16 vCPUs (AMD EPYC).", "HSE06 relaxation in VASP (64 atoms): 162 s on 16 vCPUs (AMD EPYC).", "HSE06 force constants in VASP (64 atoms): 1,118 s on 16 vCPUs (AMD EPYC).", "PBEsol relaxation in VASP (64 atoms): 47 s on 16 vCPUs (AMD EPYC).", "PBEsol force constants in VASP (64 atoms): 340 s on 16 vCPUs (AMD EPYC)."]}